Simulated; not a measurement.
{"series": "Permittivity and gap: anatase TiO₂ with n times 1 Sn for Ti, in the lowest arrangement found, stress-free", "what_changes": "the share", "about": "These values are gathered from the members' own records, and the series may have further members that aren't given here. A pair of members is compared in the methods that have both. The methods disagree on it if two put it in opposite orders, each by more than any stated margin, and it's otherwise too close to tell if one is within that margin. Signs are counted likewise. A percentage is null where the mean size is within the margin. Agreement between methods doesn't show that they're right.", "quantities": [{"quantity": "1000 over the mean static permittivity", "methods_and_checks": [{"for": ["n = 0"], "about": "DFT in VASP at 0 K, in small ordered cells, from structures that the learned potential PET-MAD proposed. Each functional has its own relaxations. A ferroelectric cell's permittivity is that of one frozen domain. So a dopant or strain that makes it more polar can lower it here, and yet raise it at room temperature, by bringing the Curie point nearer. No such permittivity has a check against measurements. Of the checks against measurements that bear on such cells, r²SCAN+rVV10 passed 1 and missed 2, as the members' records say."}, {"for": ["n = 1 in 16 formula units, Ti₁₅SnO₃₂", "n = 1 in 8 formula units, Ti₇SnO₁₆"], "about": "DFT in VASP at 0 K, in small ordered cells, from structures that the learned potential PET-MAD proposed. Each functional has its own relaxations. A ferroelectric cell's permittivity is that of one frozen domain. So a dopant or strain that makes it more polar can lower it here, and yet raise it at room temperature, by bringing the Curie point nearer. No such permittivity has a check against measurements. Of the checks against measurements that bear on such cells, r²SCAN+rVV10 passed 1 and missed 3, as the members' records say. It missed the check of changes with doping and alloying. A doped cell is one arrangement in one shape of cell, either of which can decide the sign of a change."}], "members": [{"member": "n = 0", "r²SCAN+rVV10": 21.0, "PBEsol": 19.3, "LDA": 22.4}, {"member": "n = 1 in 16 formula units, Ti₁₅SnO₃₂", "r²SCAN+rVV10": 21.8, "PBEsol": 19.9, "LDA": 23.5}, {"member": "n = 1 in 8 formula units, Ti₇SnO₁₆", "r²SCAN+rVV10": 22.4, "PBEsol": 20.3, "LDA": 24.6}], "agreement": {"margin": 0.4, "all methods": {"on_each_member's_sign": {"agree": 3, "disagree": 0}, "on_each_pair's_order": {"agree": 2, "disagree": 0, "too_close_to_tell": 1}}, "PBEsol against r²SCAN+rVV10": {"on_each_member's_sign": {"agree": 3, "disagree": 0}, "on_each_pair's_order": {"agree": 2, "disagree": 0, "too_close_to_tell": 1}, "mean_difference": -1.9, "mean_absolute_difference_as_percent_of_the_mean_size": 8.7, "mean_absolute_difference_in_changes_between_members_as_percent_of_their_mean_size": 28.6}, "LDA against r²SCAN+rVV10": {"on_each_member's_sign": {"agree": 3, "disagree": 0}, "on_each_pair's_order": {"agree": 3, "disagree": 0}, "mean_difference": 1.77, "mean_absolute_difference_as_percent_of_the_mean_size": 8.1, "mean_absolute_difference_in_changes_between_members_as_percent_of_their_mean_size": 57.1}}}, {"quantity": "the permittivity between fields of ±1 MV/cm along the most polarisable axis", "methods_and_checks": [{"for": ["n = 0"], "about": "DFT in VASP at 0 K, in small ordered cells, from structures that the learned potential PET-MAD proposed. Each functional has its own relaxations. Of the checks against measurements that bear on such cells, r²SCAN+rVV10 passed none and missed 1, as the members' records say."}, {"for": ["n = 1 in 16 formula units, Ti₁₅SnO₃₂", "n = 1 in 8 formula units, Ti₇SnO₁₆"], "about": "DFT in VASP at 0 K, in small ordered cells, from structures that the learned potential PET-MAD proposed. Each functional has its own relaxations. Of the checks against measurements that bear on such cells, r²SCAN+rVV10 passed none and missed 1, as the members' records say. A doped cell is one arrangement in one shape of cell, either of which can decide the sign of a change."}], "members": [{"member": "n = 0", "r²SCAN+rVV10": 57.3, "PBEsol": 62.6, "LDA": 53.1}, {"member": "n = 1 in 16 formula units, Ti₁₅SnO₃₂", "r²SCAN+rVV10": 55.7, "PBEsol": 60.9, "LDA": 50.8}, {"member": "n = 1 in 8 formula units, Ti₇SnO₁₆", "r²SCAN+rVV10": 54.4, "PBEsol": 60.0, "LDA": 48.9}], "agreement": {"margin": 1.6, "all methods": {"on_each_member's_sign": {"agree": 3, "disagree": 0}, "on_each_pair's_order": {"agree": 1, "disagree": 0, "too_close_to_tell": 2}}, "PBEsol against r²SCAN+rVV10": {"on_each_member's_sign": {"agree": 3, "disagree": 0}, "on_each_pair's_order": {"agree": 1, "disagree": 0, "too_close_to_tell": 2}, "mean_difference": 5.37, "mean_absolute_difference_as_percent_of_the_mean_size": 9.6, "mean_absolute_difference_in_changes_between_members_as_percent_of_their_mean_size": 13.8}, "LDA against r²SCAN+rVV10": {"on_each_member's_sign": {"agree": 3, "disagree": 0}, "on_each_pair's_order": {"agree": 1, "disagree": 0, "too_close_to_tell": 2}, "mean_difference": -4.87, "mean_absolute_difference_as_percent_of_the_mean_size": 8.7, "mean_absolute_difference_in_changes_between_members_as_percent_of_their_mean_size": 44.8}}}, {"quantity": "the gap, in eV", "methods_and_checks": [{"for": ["n = 0"], "about": "DFT in VASP at 0 K, in small ordered cells, from structures that the learned potential PET-MAD proposed. Each functional has its own relaxations, but for the hybrids and any G₀W₀, which are on the r²SCAN+rVV10 structures. Of the checks against measurements that bear on such cells, HSE06 passed 1 and missed none, as the members' records say."}, {"for": ["n = 1 in 16 formula units, Ti₁₅SnO₃₂", "n = 1 in 8 formula units, Ti₇SnO₁₆"], "about": "DFT in VASP at 0 K, in small ordered cells, from structures that the learned potential PET-MAD proposed. Each functional has its own relaxations, but for the hybrids and any G₀W₀, which are on the r²SCAN+rVV10 structures. Of the checks against measurements that bear on such cells, HSE06 passed 1 and missed none, as the members' records say. A doped cell is one arrangement in one shape of cell, either of which can decide the sign of a change."}], "members": [{"member": "n = 0", "r²SCAN+rVV10": 2.55, "PBEsol": 2.14, "LDA": 2.11, "HSE06": 3.69, "dielectric-dependent hybrid": 3.5, "G₀W₀": 3.91}, {"member": "n = 1 in 16 formula units, Ti₁₅SnO₃₂", "r²SCAN+rVV10": 2.59, "PBEsol": 2.2, "LDA": 2.17, "HSE06": 3.75, "dielectric-dependent hybrid": 3.6}, {"member": "n = 1 in 8 formula units, Ti₇SnO₁₆", "r²SCAN+rVV10": 2.58, "PBEsol": 2.18, "LDA": 2.16, "HSE06": 3.74, "dielectric-dependent hybrid": 3.64}], "agreement": {"margin": 0.02, "all methods": {"on_each_member's_sign": {"agree": 3, "disagree": 0}, "on_each_pair's_order": {"agree": 2, "disagree": 0, "too_close_to_tell": 1}}, "PBEsol against r²SCAN+rVV10": {"on_each_member's_sign": {"agree": 3, "disagree": 0}, "on_each_pair's_order": {"agree": 2, "disagree": 0, "too_close_to_tell": 1}, "mean_difference": -0.4, "mean_absolute_difference_as_percent_of_the_mean_size": 15.5, "mean_absolute_difference_in_changes_between_members_as_percent_of_their_mean_size": 50.0}, "LDA against r²SCAN+rVV10": {"on_each_member's_sign": {"agree": 3, "disagree": 0}, "on_each_pair's_order": {"agree": 2, "disagree": 0, "too_close_to_tell": 1}, "mean_difference": -0.427, "mean_absolute_difference_as_percent_of_the_mean_size": 16.6, "mean_absolute_difference_in_changes_between_members_as_percent_of_their_mean_size": 50.0}, "HSE06 against r²SCAN+rVV10": {"on_each_member's_sign": {"agree": 3, "disagree": 0}, "on_each_pair's_order": {"agree": 2, "disagree": 0, "too_close_to_tell": 1}, "mean_difference": 1.15, "mean_absolute_difference_as_percent_of_the_mean_size": 44.8, "mean_absolute_difference_in_changes_between_members_as_percent_of_their_mean_size": 50.0}, "dielectric-dependent hybrid against r²SCAN+rVV10": {"on_each_member's_sign": {"agree": 3, "disagree": 0}, "on_each_pair's_order": {"agree": 2, "disagree": 0, "too_close_to_tell": 1}, "mean_difference": 1.01, "mean_absolute_difference_as_percent_of_the_mean_size": 39.1, "mean_absolute_difference_in_changes_between_members_as_percent_of_their_mean_size": 275.0}}}]}